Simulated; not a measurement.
{"formula": "Ba3Mg4Pd4", "space_group": "Immm", "property": "orbital make-up of the electronic states", "method": {"name": "r²SCAN, with Löwdin's projections of the states", "program": "our DFT code", "known_error": "In our tests on 61 crystals, our DFT code and VASP agreed within 0.05 eV on a centre and 1 point on a share nine times in ten, but another choice of orbitals often changes a share by 10 to 60% of itself, and typically moves a centre by 0.1 eV, or by 0.3 for an early metal's d and 0.7 for a metal's p."}, "notes": ["Our DFT code projects the states on free atoms' orbitals, made orthogonal by Löwdin's method, and our own script averages over energy, so counts and shares are approximate.", "A shell's centre is the mean energy of the middle 80% of its filled states, over all its element's atoms, and its marks are the means around their 10% and 90% points. Its count includes its share of the bonds, so a formally empty shell has one too.", "Energies are from the Fermi level, and states are counted down to −12 eV, or −17 for Ba 5p. A shell may have gaps between its marks, so its centre is a mean and needn't be a level. Weight in a distant band can pull a mark far out, and the centre too.", "Densities of states are of both spins, and are converged to about 5%, except beside narrow peaks and in dips. Those at the Fermi level are averaged over about 0.1 eV, so beside a steep edge they take in its tail.", "The empty d shell of Ba is projected on for the shares, and not for the counts.", "The d shell of Ba is wide enough to take in part of the neighbours' states, so its weight at the Fermi level can be too high.", "These states are calculated without spin–orbit coupling, which would split Ba 5p."], "caution": "Some of these results are doubtful; see the notes after them.", "structure": {"cell": {"a": 4.476, "b": 8.202, "c": 15.194}, "sites": [["Ba", "2a", 0, 0, 0], ["Ba", "4j", 0.5, 0, 0.3821], ["Mg", "8l", 0, 0.3104, 0.3219], ["Pd", "4h", 0, 0.1897, 0.5], ["Pd", "4i", 0, 0, 0.2206]], "relaxed_in": "r²SCAN", "starting_structure": "a calculated one from the Alexandria database"}, "values": {"filled_shells": {"Ba 5p": {"electrons_per_atom": 6.0, "centre_eV": -13.76, "lower_mark_eV": -14.2, "upper_mark_eV": -13.4}, "Pd 4d": {"electrons_per_atom": 9.7, "centre_eV": -2.81, "lower_mark_eV": -3.4, "upper_mark_eV": -2.2}}, "states_at_the_fermi_level_per_eV_per_atom": 0.41, "mean_states_per_eV_per_atom_in_ranges_from_the_fermi_level": {"−1.5 to 0 eV": 0.34, "−0.3 to 0 eV": 0.37, "0 to 0.3 eV": 0.47, "0 to 1.5 eV": 0.58}, "shares_at_the_fermi_level_percent": {"Ba 5d": 40, "Pd 4d": 9, "the rest": 51}, "states_at_the_fermi_level_per_eV_per_atom_of_its_element": {"Ba 5d": 0.61, "Pd 4d": 0.097}}, "ground_state": {"method": "r²SCAN", "program": "our DFT code", "energy_above_hull_meV_per_atom": 44, "magnetic_order": "none"}, "notes_on_the_results": {"notes": ["Within 1.5 eV of the Fermi level the density of states, per eV and atom and averaged over about 0.1 eV, is highest (0.69) at the upper end of that range. Within 1.5 eV of the Fermi level it is lowest (0.24) at −0.65 eV.", "The rest of the states lies in shells that aren't named, such as most elements' outer s, or in no orbital, as between the atoms. At the Fermi level it is so large that the named shells are a poor description. Most metals' empty p shells aren't projected on, so their neighbours' counts and shares take in part of that weight."]}, "run_times": {"this_property": ["Our DFT code, r²SCAN single point with density of states, 2 runs (11 atoms, 8×8×8 k-mesh, 15×15×15 k-mesh for the density of states): 57 to 59 s each on 16 vCPUs (AMD EPYC).", "Of these, the runs added for the analysis of the shells (methods run: r²SCAN) used 15 vCPU-minutes.", "Of these, the runs added for the analysis of the Fermi level (methods run: r²SCAN) used 16 vCPU-minutes.", "A calculation may also rest on runs that weren't added for it."]}}